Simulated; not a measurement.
{"series": "Ions by the loss of EtCp from Rh(EtCp)(C2H4)ₙ, in the gas", "what_changes": "the number of C2H4 ligands, n", "about": "These values are gathered from the members' own records, and the series may have further members that aren't given here. A pair of members is compared in the methods that have both. The methods disagree on it if two put it in opposite orders, each by more than any stated margin, and it's otherwise too close to tell if one is within that margin. Signs are counted likewise. A percentage is null where the mean size is within the margin. Agreement between methods doesn't show that they're right.", "quantities": [{"quantity": "the threshold at 0 K of dissociative attachment, with the electron on what is lost, in eV", "methods_and_checks": ["A threshold is the least energy that an electron has to bring for the parts at rest, with no barrier or resonance calculated, and a negative one means that the step gives out energy. Single points in PySCF, in a triple-zeta basis with diffuse functions (quadruple zeta for CCSD(T)), on ωB97X-D3(BJ) structures, with a shared spin–orbit shift and, unless the value is vertical, zero-point energy. A member may never have been made. Each ion has the lowest form that any start reached. Other isomers weren't searched for, and may lie lower. Thresholds of attachment aren't checked against measurements."], "members": [{"member": "e⁻ + Rh(EtCp) → Rh + EtCp⁻", "note": "The doublet of Rh lies too close to its quartet to be sure of its spin. One determinant may give only part of the spin–orbit lowering of the free Rh, so thresholds that produce it may be too high.", "ωB97M-V": 1.56, "PBE0-D3(BJ)": 1.39, "r²SCAN-D4": 1.47, "B2GP-PLYP-D3(BJ)": 1.45, "CCSD(T)": 1.56}, {"member": "e⁻ + Rh(EtCp)(C2H4) → Rh(C2H4) + EtCp⁻", "ωB97M-V": 1.49, "PBE0-D3(BJ)": 1.55, "r²SCAN-D4": 1.72, "B2GP-PLYP-D3(BJ)": 1.85}, {"member": "e⁻ + Rh(EtCp)(C2H4)2 → Rh(C2H4)2 + EtCp⁻", "ωB97M-V": 1.68, "PBE0-D3(BJ)": 1.74, "r²SCAN-D4": 1.86, "B2GP-PLYP-D3(BJ)": 2.14}], "agreement": {"margin": 0.05, "all methods": {"on_each_member's_sign": {"agree": 3, "disagree": 0}, "on_each_pair's_order": {"agree": 2, "disagree": 1}}, "PBE0-D3(BJ) against ωB97M-V": {"on_each_member's_sign": {"agree": 3, "disagree": 0}, "on_each_pair's_order": {"agree": 2, "disagree": 1}, "mean_difference": -0.0167, "mean_absolute_difference_as_percent_of_the_mean_size": 6.1, "mean_absolute_difference_in_changes_between_members_as_percent_of_their_mean_size": 121.1}, "r²SCAN-D4 against ωB97M-V": {"on_each_member's_sign": {"agree": 3, "disagree": 0}, "on_each_pair's_order": {"agree": 2, "disagree": 1}, "mean_difference": 0.107, "mean_absolute_difference_as_percent_of_the_mean_size": 10.6, "mean_absolute_difference_in_changes_between_members_as_percent_of_their_mean_size": 168.4}, "B2GP-PLYP-D3(BJ) against ωB97M-V": {"on_each_member's_sign": {"agree": 3, "disagree": 0}, "on_each_pair's_order": {"agree": 2, "disagree": 1}, "mean_difference": 0.237, "mean_absolute_difference_as_percent_of_the_mean_size": 19.7, "mean_absolute_difference_in_changes_between_members_as_percent_of_their_mean_size": 300.0}}}, {"quantity": "the threshold at 0 K of dissociative ionisation, in eV", "methods_and_checks": ["A threshold is the least energy that an electron has to bring for the parts at rest, with no barrier or resonance calculated, and a negative one means that the step gives out energy. Single points in PySCF, in a triple-zeta basis with diffuse functions (quadruple zeta for CCSD(T)), on ωB97X-D3(BJ) structures, with a shared spin–orbit shift and, unless the value is vertical, zero-point energy. A member may never have been made. Each ion has the lowest form that any start reached. Other isomers weren't searched for, and may lie lower. The check that follows covers only the members that are marked as within it. On 16 measured thresholds of dissociative ionisation (of halomethanes, three hydrides and three carbonyls), ωB97M-V is off by a mean of 0.25 eV (2.1%), which passes the limit of 3% that was set beforehand, as do its trends."], "members": [{"member": "e⁻ + Rh(EtCp) → Rh⁺ + EtCp + 2 e⁻", "note": "ωB97M-V is 0.39 eV from CCSD(T) for this value, so the main value is unsure. CCSD(T) is unsure, since its triples move it by 0.65 eV for this value. Its own record has more doubts.", "ωB97M-V": 10.33, "PBE0-D3(BJ)": 10.52, "r²SCAN-D4": 10.75, "B2GP-PLYP-D3(BJ)": 10.58, "CCSD(T)": 10.72}, {"member": "e⁻ + Rh(EtCp)(C2H4) → Rh(C2H4)⁺ + EtCp + 2 e⁻", "ωB97M-V": 10.18, "PBE0-D3(BJ)": 10.26, "r²SCAN-D4": 10.46, "B2GP-PLYP-D3(BJ)": 10.78}, {"member": "e⁻ + Rh(EtCp)(C2H4)2 → Rh(C2H4)2⁺ + EtCp + 2 e⁻", "note": "The methods disagree on the spin of Rh(C2H4)2⁺: the triplet is lower in ωB97M-V, by up to 0.07 eV. The relaxed Rh(C2H4)2⁺ is taken as the singlet in every method.", "ωB97M-V": 10.31, "PBE0-D3(BJ)": 10.23, "r²SCAN-D4": 10.23, "B2GP-PLYP-D3(BJ)": 10.72}], "agreement": {"margin": 0.05, "all methods": {"on_each_member's_sign": {"agree": 3, "disagree": 0}, "on_each_pair's_order": {"agree": 0, "disagree": 3}}, "PBE0-D3(BJ) against ωB97M-V": {"on_each_member's_sign": {"agree": 3, "disagree": 0}, "on_each_pair's_order": {"agree": 1, "disagree": 0, "too_close_to_tell": 2}, "mean_difference": 0.0633, "mean_absolute_difference_as_percent_of_the_mean_size": 1.1, "mean_absolute_difference_in_changes_between_members_as_percent_of_their_mean_size": 180.0}, "r²SCAN-D4 against ωB97M-V": {"on_each_member's_sign": {"agree": 3, "disagree": 0}, "on_each_pair's_order": {"agree": 1, "disagree": 1, "too_close_to_tell": 1}, "mean_difference": 0.207, "mean_absolute_difference_as_percent_of_the_mean_size": 2.5, "mean_absolute_difference_in_changes_between_members_as_percent_of_their_mean_size": 333.3}, "B2GP-PLYP-D3(BJ) against ωB97M-V": {"on_each_member's_sign": {"agree": 3, "disagree": 0}, "on_each_pair's_order": {"agree": 0, "disagree": 2, "too_close_to_tell": 1}, "mean_difference": 0.42, "mean_absolute_difference_as_percent_of_the_mean_size": 4.1, "mean_absolute_difference_in_changes_between_members_as_percent_of_their_mean_size": 233.3}}}, {"quantity": "the threshold at 0 K of dissociative attachment, with the electron on what remains, in eV", "methods_and_checks": ["A threshold is the least energy that an electron has to bring for the parts at rest, with no barrier or resonance calculated, and a negative one means that the step gives out energy. Single points in PySCF, in a triple-zeta basis with diffuse functions (quadruple zeta for CCSD(T)), on ωB97X-D3(BJ) structures, with a shared spin–orbit shift and, unless the value is vertical, zero-point energy. A member may never have been made. Each ion has the lowest form that any start reached. Other isomers weren't searched for, and may lie lower. Thresholds of attachment aren't checked against measurements."], "members": [{"member": "e⁻ + Rh(EtCp) → Rh⁻ + EtCp", "note": "One determinant may give only part of the spin–orbit lowering of the free Rh⁻, so thresholds that produce it may be too high.", "ωB97M-V": 2.22, "PBE0-D3(BJ)": 2.09, "r²SCAN-D4": 2.04, "B2GP-PLYP-D3(BJ)": 2.21, "CCSD(T)": 2.15}, {"member": "e⁻ + Rh(EtCp)(C2H4) → Rh(C2H4)⁻ + EtCp", "note": "In ωB97M-V, Rh(C2H4)⁻ is a mixture of spins (⟨S²⟩ is 0.53, against 0.00 for a pure singlet), and no energy is corrected for that.", "ωB97M-V": 2.86, "PBE0-D3(BJ)": 2.7, "r²SCAN-D4": 2.63, "B2GP-PLYP-D3(BJ)": 3.3}, {"member": "e⁻ + Rh(EtCp)(C2H4)2 → Rh(C2H4)2⁻ + EtCp", "ωB97M-V": 2.45, "PBE0-D3(BJ)": 2.36, "r²SCAN-D4": 2.27, "B2GP-PLYP-D3(BJ)": 2.56}], "agreement": {"margin": 0.05, "all methods": {"on_each_member's_sign": {"agree": 3, "disagree": 0}, "on_each_pair's_order": {"agree": 3, "disagree": 0}}, "PBE0-D3(BJ) against ωB97M-V": {"on_each_member's_sign": {"agree": 3, "disagree": 0}, "on_each_pair's_order": {"agree": 3, "disagree": 0}, "mean_difference": -0.127, "mean_absolute_difference_as_percent_of_the_mean_size": 5.0, "mean_absolute_difference_in_changes_between_members_as_percent_of_their_mean_size": 10.9}, "r²SCAN-D4 against ωB97M-V": {"on_each_member's_sign": {"agree": 3, "disagree": 0}, "on_each_pair's_order": {"agree": 3, "disagree": 0}, "mean_difference": -0.197, "mean_absolute_difference_as_percent_of_the_mean_size": 7.8, "mean_absolute_difference_in_changes_between_members_as_percent_of_their_mean_size": 7.8}, "B2GP-PLYP-D3(BJ) against ωB97M-V": {"on_each_member's_sign": {"agree": 3, "disagree": 0}, "on_each_pair's_order": {"agree": 3, "disagree": 0}, "mean_difference": 0.18, "mean_absolute_difference_as_percent_of_the_mean_size": 7.4, "mean_absolute_difference_in_changes_between_members_as_percent_of_their_mean_size": 70.3}}}]}